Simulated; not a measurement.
{"formula": "Mg2Co", "space_group": "Fddd", "property": "orbital make-up of the electronic states", "method": {"name": "r²SCAN, with Löwdin's projections of the states", "program": "our DFT code", "known_error": "In our tests on 61 crystals, our DFT code and VASP agreed within 0.05 eV on a centre and 1 point on a share nine times in ten, but another choice of orbitals often changes a share by 10 to 60% of itself, and typically moves a centre by 0.1 eV, or by 0.3 for an early metal's d and 0.7 for a metal's p."}, "notes": ["Our DFT code projects the states on free atoms' orbitals, made orthogonal by Löwdin's method, and our own script averages over energy, so counts and shares are approximate.", "A shell's centre is the mean energy of the middle 80% of its filled states, over all its element's atoms, and its marks are the means around their 10% and 90% points. Its count includes its share of the bonds, so a formally empty shell has one too.", "Energies are from the Fermi level, and states are counted down to −12 eV. A shell may have gaps between its marks, so its centre is a mean and needn't be a level. Weight in a distant band can pull a mark far out, and the centre too.", "Densities of states are of both spins, and are converged to about 5%, except beside narrow peaks and in dips. Those at the Fermi level are averaged over about 0.1 eV, so beside a steep edge they take in its tail.", "The remaining notes are on the crystal's structure and ground state.", "r²SCAN puts the magnetic metals Cr, Fe and Co too low in energy beside many of their compounds, so one that has been made can seem unstable, most of all where that element is among its competing phases.", "r²SCAN can give a metal moments that are too large, or that the real one lacks, and can choose the wrong order."], "caution": "Some of these results are doubtful; see the notes after them.", "values": {"filled_shells": {"Co 3d": {"electrons_per_atom": 8.1, "centre_eV": -1.68, "lower_mark_eV": -3.1, "upper_mark_eV": -0.5}}, "states_at_the_fermi_level_per_eV_per_atom": 0.3, "mean_states_per_eV_per_atom_in_ranges_from_the_fermi_level": {"−1.5 to 0 eV": 0.99, "−0.3 to 0 eV": 0.55, "0 to 0.3 eV": 0.23, "0 to 1.5 eV": 0.49}, "shares_at_the_fermi_level_percent": {"Co 3d": 36, "the rest": 64}, "states_at_the_fermi_level_per_eV_per_atom_of_its_element": {"Co 3d": 0.32}}, "structure": {"origin_choice": 2, "cell": {"a": 5.208, "b": 8.704, "c": 18.083}, "sites": [["Mg", "16f", 0.125, 0.2903, 0.125], ["Mg", "16g", 0.125, 0.125, 0.5395], ["Co", "16g", 0.125, 0.125, 0.2519]], "relaxed_in": "r²SCAN", "starting_structure": "a calculated one from the Open Quantum Materials Database"}, "ground_state": {"method": "r²SCAN", "program": "our DFT code", "energy_above_hull_meV_per_atom": 86, "magnetic_order": "ferromagnetic"}, "notes_on_the_results": {"notes": ["Within 1.5 eV of the Fermi level the density of states, per eV and atom and averaged over about 0.1 eV, is highest (1.46) at −0.55 eV. It stays above half of that from −2.68 to −0.28 eV, which reaches beyond those 1.5 eV. Within 1.5 eV of the Fermi level it is lowest (0.21) at +0.30 eV.", "The rest of the states lies in shells that aren't named, such as most elements' outer s, or in no orbital, as between the atoms. At the Fermi level it is so large that the named shells are a poor description. Most metals' empty p shells aren't projected on, so their neighbours' counts and shares take in part of that weight."]}, "run_times": {"this_property": ["Our DFT code, r²SCAN single point with density of states (12 atoms, 8×8×8 k-mesh, 15×15×15 k-mesh for the density of states, spin-polarised): 2.0 min on 16 vCPUs (AMD EPYC)."]}}